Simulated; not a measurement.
{"formula": "Ta4Pd3Te16", "space_group": "C2/m", "property": "plasma frequency and Fermi velocity", "method": {"name": "r²SCAN+rVV10", "program": "The DFT code and BoltzTraP2 26.3.1", "known_error": "In our tests on 28 metals, its plasma frequencies missed the measured ones by 13% in the median and were mostly too high, most of all in the magnets Fe and FeSn, at 1.7 and 2.6 times the measured."}, "notes": ["BoltzTraP2 interpolated the bands from 257 irreducible k-points. The sums over the Fermi surface are at 300 K, without spin–orbit coupling. The plasma frequency is Drude's, unscreened. All electrons are taken to have one mean free path λ, which isn't calculated. Correlations that make electrons heavier are left out."], "structure": {"cell": {"a": 21.53, "b": 3.769, "c": 17.814, "beta": 119.92}, "sites": [["Pd", "2a", 0, 0, 0], ["Pd", "4i", 0.1698, 0, 0.6938], ["Ta", "4i", 0.2918, 0, 0.4173], ["Ta", "4i", 0.4172, 0, 0.1496], ["Te", "4i", 0.0193, 0, 0.2657], ["Te", "4i", 0.0998, 0, 0.5167], ["Te", "4i", 0.1228, 0, 0.9858], ["Te", "4i", 0.1881, 0, 0.8678], ["Te", "4i", 0.2249, 0, 0.2457], ["Te", "4i", 0.3097, 0, 0.5912], ["Te", "4i", 0.4255, 0, 0.3174], ["Te", "4i", 0.4584, 0, 0.8774]], "relaxed_in": "r²SCAN+rVV10", "starting_structure": "a measured one from the Crystallography Open Database"}, "values": {"plasma_frequency_eV": 1.83, "rms_fermi_velocity_1e5_m_per_s": 2.89, "resistivity_times_mean_free_path_1e-16_ohm_m2": 50.8, "lowest_plasma_frequency_eV": 0.82, "highest_plasma_frequency_eV": 2.63, "resistivity_times_mean_free_path_along_best_axis_1e-16_ohm_m2": 29.5, "resistivity_times_mean_free_path_along_worst_axis_1e-16_ohm_m2": 142}, "ground_state": {"method": "r²SCAN+rVV10", "program": "dft", "energy_above_hull_meV_per_atom": 0, "magnetic_order": "none"}, "notes_on_the_results": {"notes": ["The plasma frequency is 2.63 eV along b, 1.55 at 18° from c and 0.82 at 18° from the normal to the bc plane, with a root mean square of 1.83. On their own k-mesh, these sums have 0.42 states per eV and atom at the Fermi level.", "The resistivity times λ is 29.5 × 10⁻¹⁶ Ω m² along b, 55.2 at 16° from c and 142 at 16° from the normal to the bc plane, with a harmonic mean of 50.8."]}, "run_times": {"this_property": ["r²SCAN+rVV10 single point with band energies, 5 runs (23 atoms, 90 k-points): from 30 s (bands at 43 k-points) to 2.2 min (bands at 320 k-points) on 16 vCPUs (AMD EPYC), summing to 6.5 min.", "BoltzTraP2, band interpolation and Boltzmann transport, 3 runs (23 atoms): from 2 s (9 bands, 43 irreducible k-points) to 2 s (10 bands, 257 irreducible k-points) on 4 vCPUs (Intel Xeon), summing to 6 s.", "Together these used 1.8 vCPU-hours."]}}